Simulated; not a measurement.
{"formula": "ScBO3", "space_group": "R-3c", "property": "elastic stiffness", "method": {"name": "r²SCAN, from the stresses under strains of about 1% with the atoms relaxed, at 0 K", "program": "dft", "known_error": "In our tests of r²SCAN on semiconductors and insulators without moments, the bulk modulus was typically 6% from the measured one (167 crystals), and the shear modulus 4%, mostly too high (57)."}, "notes": ["The constants are the independent ones, in Voigt's notation, with x along a and y in the plane of a and b.", "The first three moduli are a polycrystal's, as Hill's means of Reuss's and Voigt's bounds, and they give the sound speeds and the Debye temperature. The hydrostatic bulk modulus is a single crystal's, in the limit of zero pressure. The minimum conductivity is Cahill's estimate of what vibrations alone would carry in the same solid fully disordered, at high temperature, and isn't the crystal's.", "An elastically stable crystal can still have unstable vibrations.", "The remaining notes are on the crystal's structure and ground state.", "The gap in r²SCAN is typically 20 to 30% too narrow, by our tests."], "structure": {"cell": {"a": 4.763, "c": 15.301}, "sites": [["Sc", "6b", 0, 0, 0], ["B", "6a", 0, 0, 0.25], ["O", "18e", 0.2893, 0, 0.25]], "relaxed_in": "r²SCAN", "starting_structure": "a measured one from the Crystallography Open Database"}, "values": {"bulk_modulus_GPa": 176, "shear_modulus_GPa": 86.0, "young_modulus_GPa": 222, "poisson_ratio": 0.29, "elastically_stable": true, "elastic_constants_GPa": {"C11": 351, "C12": 136, "C13": 113, "C33": 215, "C44": 82.2, "C14": 30.7}, "density_g_per_cm3": 3.44, "hydrostatic_bulk_modulus_GPa": 170, "bulk_modulus_bounds_GPa": [170, 182], "shear_modulus_bounds_GPa": [80.7, 91.3], "universal_anisotropy_index": 0.73, "bulk_over_shear_modulus": 2.05, "young_moduli_along_x_y_z_GPa": [252, 252, 162], "linear_compressibilities_along_x_y_z_per_TPa": [1.29, 1.29, 3.3], "longitudinal_sound_speed_km_per_s": 9.2, "transverse_sound_speed_km_per_s": 5.0, "mean_sound_speed_km_per_s": 5.58, "debye_temperature_K": 770, "minimum_lattice_thermal_conductivity_W_per_m_K": 2.3}, "measured": ["The measured bulk modulus is 166 GPa, at room temperature, by x-ray diffraction under pressure, on a powder (Santamaría-Pérez et al., Journal of Physical Chemistry C, 2014).", "Crystals usually soften as they warm, so a modulus that is measured at room temperature tends to lie below the true one at 0 K.", "Measured: density 3.47 g/cm³ (calcite, X-ray).", "Measured: density 3.45 g/cm³ (calcite type)."], "ground_state": {"method": "r²SCAN", "program": "dft", "energy_above_hull_meV_per_atom": 0, "magnetic_order": "none"}, "run_times": {"this_property": ["r²SCAN relaxation in a fixed cell for the elastic constants, 4 runs (10 atoms, 196 k-points, 5 steps): 26 to 68 s each on 4 vCPUs (Intel Xeon), summing to 2.7 min."]}}